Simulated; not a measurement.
{"formula": "C11H11F2NO3", "space_group": "P2_1", "property": "Bader charges", "method": {"name": "r²SCAN+rVV10, with Bader's analysis of the density", "program": "our DFT code", "known_error": "In our tests on over 100 crystals, our DFT code's and VASP's mean charges of an element differed by 0.01 e in the median, and by about 0.3 e at most, in perchlorates, where our DFT code's match a calculation with all the electrons."}, "notes": ["Sites are numbered by element in the order of the structure's list, and are given only where an element's atoms differ by 0.05 e or more.", "A Bader charge is not an oxidation state: in a salt it's usually smaller, and in an alloy it also counts how the atoms share the space.", "Our own script averages the atoms' charges, and gives any maximum of the density on a bond between two like atoms of a non-metal or metalloid to those atoms.", "The remaining notes are on the crystal's structure and ground state.", "In a crystal of molecules, the gap in r²SCAN+rVV10 was typically 35 to 45% narrower than by G₀W₀ in our tests."], "values": {"mean_charges_e": {"C": 0.42, "H": 0.16, "O": -1.24, "N": -1.34, "F": -0.67}, "charges_of_unlike_sites_e": {"C1": -0.01, "C2": 1.18, "C3": 1.76, "C4": -0.03, "C5": 0.0, "C6": 0.38, "C7": -0.02, "C8": 0.01, "C9": 1.47, "C10": -0.01, "C11": -0.07, "H1": 0.66, "H2": 0.06, "H3": 0.08, "H4": 0.08, "H5": 0.09, "H6": 0.03, "H7": 0.04, "H8": 0.04, "H9": 0.08, "H10": 0.52, "H11": 0.08}, "mean_basin_volumes_Å3": {"C": 9.1, "H": 5.7, "O": 15.9, "N": 13.5, "F": 14.9}}, "structure": {"cell": {"a": 4.77, "b": 8.276, "c": 13.244, "beta": 89.2}, "sites": [["C", "2a", 0.0248, 0, 0.2003], ["C", "2a", 0.0685, 0.1795, 0.2051], ["C", "2a", 0.0285, 0.7495, 0.6919], ["C", "2a", 0.0773, 0.1706, 0.7972], ["C", "2a", 0.0955, 0.7382, 0.2747], ["C", "2a", 0.1446, 0.9036, 0.2747], ["C", "2a", 0.1455, 0.4306, 0.8724], ["C", "2a", 0.2015, 0.2653, 0.8715], ["C", "2a", 0.2173, 0.971, 0.4501], ["C", "2a", 0.394, 0.1898, 0.9465], ["C", "2a", 0.3872, 0.0582, 0.5266], ["H", "2a", 0.0691, 0.3834, 0.4208], ["H", "2a", 0.1177, 0.0418, 0.7958], ["H", "2a", 0.1911, 0.6633, 0.3317], ["H", "2a", 0.2415, 0.5074, 0.9284], ["H", "2a", 0.2624, 0.1596, 0.5554], ["H", "2a", 0.2877, 0.0932, 0.9884], ["H", "2a", 0.4703, 0.2778, 0.0008], ["H", "2a", 0.425, 0.6359, 0.0924], ["H", "2a", 0.4263, 0.9759, 0.5892], ["H", "2a", 0.476, 0.0444, 0.3357], ["H", "2a", 0.4162, 0.6034, 0.5047], ["O", "2a", -0.0034, 0.899, 0.4746], ["O", "2a", 0.1369, 0.3576, 0.3458], ["O", "2a", 0.2476, 0.7025, 0.6538], ["N", "2a", 0.3033, 0.9759, 0.353], ["F", "2a", 0.0815, 0.7576, 0.8676], ["F", "2a", 0.343, 0.2178, 0.1871]], "relaxed_in": "r²SCAN+rVV10", "starting_structure": "a measured one from the Crystallography Open Database"}, "ground_state": {"method": "r²SCAN+rVV10", "program": "our DFT code", "energy_above_hull_meV_per_atom": 227, "magnetic_order": "none"}, "notes_on_the_results": {"notes": ["The basins leave out 3% of the cell, where the density is under 0.001 electrons per bohr³.", "The remaining notes are on the crystal's structure and ground state.", "Its volume ends 7% smaller than in the measured structure from which it began. The calculation leaves out thermal and zero-point expansion."]}, "run_times": {"this_property": ["Our DFT code, r²SCAN+rVV10 single point with Bader charges (56 atoms, 72 k-points): 48 s on 16 vCPUs (AMD EPYC)."]}}